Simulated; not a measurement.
{"formula": "Cu2Au3", "space_group": "I4/mmm", "property": "Bader charges", "method": {"name": "r²SCAN, with Bader's analysis of the density", "program": "our DFT code", "known_error": "In our tests on over 100 crystals, our DFT code's and VASP's mean charges of an element differed by 0.01 e in the median, and by about 0.3 e at most, in perchlorates, where our DFT code's match a calculation with all the electrons."}, "notes": ["Sites are numbered by element in the order of the structure's list, and are given only where an element's atoms differ by 0.05 e or more.", "A Bader charge is not an oxidation state: in a salt it's usually smaller, and in an alloy it also counts how the atoms share the space.", "Our own script averages the atoms' charges, and gives any maximum of the density on a bond between two like atoms of a non-metal or metalloid to those atoms.", "Electrons between the atoms, as in an electride, count as an atom's unless the density has a maximum there.", "The values leave out spin–orbit coupling."], "structure": {"cell": {"a": 2.869, "c": 18.397}, "sites": [["Cu", "4e", 0, 0, 0.404], ["Au", "2a", 0, 0, 0], ["Au", "4e", 0, 0, 0.1909]], "relaxed_in": "r²SCAN", "starting_structure": "a calculated one from the Alexandria database"}, "values": {"mean_charges_e": {"Cu": 0.38, "Au": -0.25}, "charges_of_unlike_sites_e": {"Au1": -0.36, "Au2": -0.2}, "mean_basin_volumes_Å3": {"Cu": 10.9, "Au": 18.0}}, "ground_state": {"method": "r²SCAN", "program": "our DFT code", "energy_above_hull_meV_per_atom": 0, "magnetic_order": "none"}, "run_times": {"this_property": ["Our DFT code, r²SCAN single point with Bader charges (5 atoms, 1,152 k-points): 10 s on 4 vCPUs (AMD EPYC)."]}}